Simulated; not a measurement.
{"formula": "Nb4Ga2C", "space_group": "Fd-3m", "property": "electron–phonon coupling and superconductivity", "method": {"name": "An attempt at harmonic phonons and their coupling to the electrons by linear response in r²SCAN, without spin–orbit coupling", "program": "dft", "known_error": "In our tests, several metals that have been made had an imaginary phonon in PBEsol, and of the 48 that didn't, three had one in r²SCAN."}, "values": {"electron_phonon_coupling_lambda": null, "superconducting_temperature_K": null}, "structure": {"origin_choice": 2, "cell": {"a": 11.931}, "sites": [["Nb", "16c", 0, 0, 0], ["Nb", "48f", 0.4315, 0.125, 0.125], ["Ga", "32e", 0.2183, 0.2183, 0.2183], ["C", "16d", 0.5, 0.5, 0.5]], "relaxed_in": "r²SCAN", "starting_structure": "a calculated one from the Alexandria database"}, "ground_state": {"method": "r²SCAN", "program": "dft", "energy_above_hull_meV_per_atom": 54, "magnetic_order": "none"}, "notes_on_the_results": {"notes": ["No value is given. In r²SCAN it has an imaginary harmonic phonon, of 11.3i meV at Γ. The crystal may distort, or be held by its atoms' own motion, or the functional may be wrong. In that phonon, Nb has 56% of the atoms' mean square displacement and Ga 44%. Of the mean square motion between Nb and its nearest neighbours (Ga and C), 12% is along the bonds and the rest across them. The run stops at the first phonon past about 2.5i meV, so any that it hadn't reached may be more strongly imaginary."]}, "run_times": {"this_property": ["r²SCAN single point, 2 runs (28 atoms): 6 s (3×3×3 k-mesh) and 47 s (6×6×6 k-mesh) on 4 vCPUs.", "r²SCAN relaxation (28 atoms, 5×5×5 k-mesh, 3 steps): 34 s on 4 vCPUs (Intel Xeon Platinum 8488C).", "r²SCAN DFPT electron–phonon coupling with its ground state, Boltzmann resistivity and Eliashberg equations, stopped early after an imaginary phonon (28 atoms, 108 k-points, 4-point q-mesh): 24 min on 60 vCPUs (Intel Xeon).", "Together these used 24 vCPU-hours."]}}